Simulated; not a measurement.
{"formula": "ScGa6Al", "space_group": "P4/mmm", "property": "orbital make-up of the electronic states", "method": {"name": "r²SCAN, with Löwdin's projections of the states", "program": "our DFT code", "known_error": "In our tests on 61 crystals, our DFT code and VASP agreed within 0.05 eV on a centre and 1 point on a share nine times in ten, but another choice of orbitals often changes a share by 10 to 60% of itself, and typically moves a centre by 0.1 eV, or by 0.3 for an early metal's d and 0.7 for a metal's p."}, "notes": ["Our DFT code projects the states on free atoms' orbitals, made orthogonal by Löwdin's method, and our own script averages over energy, so counts and shares are approximate.", "A shell's centre is the mean energy of the middle 80% of its filled states, over all its element's atoms, and its marks are the means around their 10% and 90% points. Its count includes its share of the bonds, so a formally empty shell has one too.", "Energies are from the Fermi level, and states are counted down to −17 eV. A shell may have gaps between its marks, so its centre is a mean and needn't be a level. Weight in a distant band can pull a mark far out, and the centre too.", "Densities of states are of both spins, and are converged to about 5%, except beside narrow peaks and in dips. Those at the Fermi level are averaged over about 0.1 eV, so beside a steep edge they take in its tail.", "The rest of the states lies in shells that aren't named, such as most elements' outer s, or in no orbital, as between the atoms. Most metals' empty p shells aren't projected on, so their neighbours' counts and shares take in part of that weight.", "The d shell of Sc is wide enough to take in part of the neighbours' states, so its weight in the filled states and at the Fermi level can be too high."], "structure": {"cell": {"a": 5.894, "c": 3.939}, "sites": [["Sc", "1a", 0, 0, 0], ["Ga", "2f", 0, 0.5, 0], ["Ga", "4k", 0.2582, 0.2582, 0.5], ["Al", "1c", 0.5, 0.5, 0]], "relaxed_in": "r²SCAN", "starting_structure": "a calculated one from the Alexandria database"}, "values": {"filled_shells": {"Sc 3d": {"electrons_per_atom": 2.0, "centre_eV": -2.01, "lower_mark_eV": -6.0, "upper_mark_eV": -0.2}, "Ga 4s": {"electrons_per_atom": 1.1, "centre_eV": -5.78, "lower_mark_eV": -10.2, "upper_mark_eV": -1.4}, "Ga 4p": {"electrons_per_atom": 2.0, "centre_eV": -4.05, "lower_mark_eV": -9.1, "upper_mark_eV": -0.8}, "Al 3p": {"electrons_per_atom": 1.7, "centre_eV": -5.55, "lower_mark_eV": -10.0, "upper_mark_eV": -1.3}}, "states_at_the_fermi_level_per_eV_per_atom": 0.38, "mean_states_per_eV_per_atom_in_ranges_from_the_fermi_level": {"−1.5 to 0 eV": 0.4, "−0.3 to 0 eV": 0.43, "0 to 0.3 eV": 0.33, "0 to 1.5 eV": 0.42}, "shares_at_the_fermi_level_percent": {"Ga 4p": 45, "Sc 3d": 25, "Ga 4s": 18, "Al 3p": 5, "the rest": 7}, "states_at_the_fermi_level_per_eV_per_atom_of_its_element": {"Sc 3d": 0.75, "Ga 4s": 0.091, "Ga 4p": 0.23, "Al 3p": 0.15}}, "ground_state": {"method": "r²SCAN", "program": "our DFT code", "energy_above_hull_meV_per_atom": 101, "magnetic_order": "none"}, "notes_on_the_results": {"notes": ["Within 1.5 eV of the Fermi level the density of states, per eV and atom and averaged over about 0.1 eV, is highest (0.55) at +1.15 eV. Within 1.5 eV of the Fermi level it is lowest (0.32) at +0.20 eV."]}, "run_times": {"this_property": ["Our DFT code, r²SCAN single point with density of states (8 atoms, 324 k-points, 2,057-point k-mesh for the density of states): 27 s on 4 vCPUs (AMD EPYC)."]}}